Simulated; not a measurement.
{"formula": "Nb5VRu4", "space_group": "P4/mmm", "property": "magnetic ground state among collinear orders", "method": {"name": "r²SCAN", "program": "dft", "known_error": "On metals with no moment on V to Ni or in an f shell in our tests, it told rightly whether a magnet has a net moment or is an antiferromagnet in 4 of 7, gave moments to 7 of 18 that have no magnetic order, and made weak magnets' moments several times too large. Its competing phases and elements may have used any of our builds. Put on one zero, their energies agreed within 0.13 meV per atom in nine of ten, but about one magnetic run in fifty ended in another state."}, "notes": ["The moments are spins alone, and a site's is that within a sphere whose radius is about 0.4 of its atom's shortest bond.", "A label such as Nb1 counts that element's sites, in the structure's order."], "caution": "Some of these results are doubtful; see the notes after them.", "values": {"magnetic_order": "antiferromagnetic", "kind_of_order_is_decided_in_this_method": false, "net_moment_μB_per_formula_unit": 0.0, "site_moments_μB": {"Nb1": [0.06, -0.06], "Nb2": [0.04, -0.04], "Ru1": [0.36, -0.36]}, "list_of_orders": [{"order": "the ground state's order (spins opposed in none of the Ru1–Ru1 pairs at 3.16 Å and all at 12.59 Å)", "energy_meV_per_magnetic_atom": -0.3}, {"order": "parallel spins", "energy_meV_per_magnetic_atom": 0}, {"order": "spins opposed in 1/5 of the Ru1–Ru1 pairs at 3.16 Å and all at 12.59 Å", "energy_meV_per_magnetic_atom": 6.0}, {"order": "spins opposed in 1/5 of the Ru1–Ru1 pairs at 3.16 Å and none at 12.59 Å", "energy_meV_per_magnetic_atom": 6.0}]}, "structure": {"cell": {"a": 3.162, "c": 15.744}, "sites": [["Nb", "1a", 0, 0, 0], ["Nb", "2g", 0, 0, 0.2005], ["Nb", "2g", 0, 0, 0.4036], ["V", "1d", 0.5, 0.5, 0.5], ["Ru", "2h", 0.5, 0.5, 0.1001], ["Ru", "2h", 0.5, 0.5, 0.2979]], "relaxed_in": "r²SCAN", "starting_structure": "a calculated one from the Alexandria database"}, "ground_state": {"method": "r²SCAN", "program": "dft", "energy_above_hull_meV_per_atom": 71}, "notes_on_the_results": {"notes": ["A second start reached a lower form with another magnetic state, so the kind of order isn't decided.", "By their coarse meshes of k-points, the list's energies can be several meV off.", "Started from a learned potential's guess instead, DFT relaxes the crystal into another form, with space group P4/mmm and 15.79 Å³ per atom, which is 4 meV per atom lower. That form is ferromagnetic, with moments of up to 0.26 μB within atomic spheres.", "The magnetic order is undecided, since the lowest states are too close to rank with confidence. One of them has a net moment of 0.8 μB per formula unit, and the values are for another. Spins are parallel out to 11.83 Å, and opposed in all of the Ru1–Ru1 pairs at 12.59 Å and in none at 12.65 Å. The spins form (001) layers 3.1 to 12.6 Å apart, two up and two down. DFT often gives a metal weak moments that the real one lacks, so this one's may not be real.", "This is the lowest state found from 14 collinear starts. The list's distances and energies, per magnetic atom, are from rougher runs with fewer k-points, on the structure relaxed from parallel spins. With the full k-points, and relaxed only where that promised a gain, this state lies 0.5 meV per magnetic atom below parallel spins. Relaxing this order promised next to no gain, so its structure is the one to which the parallel start relaxed. The list leaves out further states, from +15.9 up. The atoms that count as magnetic here are half of the Ru.", "The ground state leaves out spin–orbit coupling, which is strong on Ru, and can change or remove the moments, and with them the order and any gap."]}}